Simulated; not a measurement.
{"formula": "AgCuAl2O4", "space_group": "P-6m2", "property": "point defect", "of": {"defect": "Al on Cu's site"}, "method": {"name": "HSE06 supercell at one k-point, with the atoms held where r²SCAN left them after a search in PBEsol, and corrected for its size", "program": "VASP 6.6.1, with our DFT code for the band gap and the permittivities, and pydefect 0.10.1 for the correction", "known_error": "This sort of defect wasn't checked systematically, but donors' levels deeper than 0.1 eV were 0.3 eV from measured ones on average, and anion vacancies' 0.5 eV."}, "notes": ["Charges from +2 to 0 were calculated, in a supercell of 96 atoms whose images lie 9.9 Å apart. There, at one mean-value k-point, away from Γ, VASP relaxed six defect structures with PBEsol, and then, with r²SCAN, the best at each charge that the defect held. A relaxation stops, often at its first step in the second functional, once it is predicted to gain under 4 meV more in the first or 8 meV in the second, and that gain is counted. One that runs out of steps may have up to 50 meV left. The size correction (after Kumagai and Oba) uses a static permittivity of 7.4 to 10.7 by axis.", "Only the nearest neighbours are listed, so longer bonds may be left out.", "The remaining notes are on the crystal's structure and ground state.", "r²SCAN binds monovalent Cu in oxides too weakly against divalent Cu and the metal, by about 0.1 eV for each Cu atom in our test against measurement. So it makes Cu₂O unstable against CuO and Cu, though the real one is stable.", "r²SCAN puts Cu's and Ag's filled d levels too high, so such a compound's gap is typically 0.8 to 1.5 eV too narrow, and can close."], "caution": "Some of these results are doubtful; see the notes after them.", "structure": {"cell": {"a": 2.864, "c": 11.775}, "sites": [["Ag", "1a", 0, 0, 0], ["Cu", "1d", "1/3", "2/3", 0.5], ["Al", "2i", "2/3", "1/3", 0.2606], ["O", "2g", 0, 0, 0.1794], ["O", "2h", "1/3", "2/3", 0.3421]], "relaxed_in": "r²SCAN", "starting_structure": "a calculated one from the Open Quantum Materials Database"}, "values": {"host_band_gap_eV": 2.34, "stable_charges": [2, 1, 0], "further_charges_may_be_stable": true, "transition_levels": [{"charges": "+2/+1", "above_valence_band_eV": 0.93, "below_conduction_band_eV": 1.41}, {"charges": "+1/0", "above_valence_band_eV": 1.67, "below_conduction_band_eV": 0.67}]}, "ground_state": {"method": "r²SCAN", "program": "our DFT code", "energy_above_hull_meV_per_atom": 27, "magnetic_order": "none"}, "notes_on_the_results": {"notes": ["VASP then ran HSE06 on three of the defect's structures and on the perfect cell, with the atoms held. Those are the states that were stable in r²SCAN or might become so, and the hybrid hasn't tested any other charge. The valence-band top is the perfect cell's highest level, moved by r²SCAN's step from its k-point to the true top, and the gap of 2.3 eV is HSE06's by our DFT code.", "As the Fermi level rises through the gap, the defect's charge goes from +2 to +1, then 0. (+2/+1) lies 0.93 eV above the valence-band top and 1.41 eV below the conduction-band bottom. (+1/0) lies 1.67 eV above the valence-band top and 0.67 eV below the conduction-band bottom. No negative state was found to be stable in the gap.", "Counting from the valence-band top, the study from r²SCAN's energies, in the same gap, has (+2/+1) at 1.08 eV; (+1/0) at 1.76 eV.", "At a charge of +2, it has 2 O at 1.76 Å, where Cu had 2 O at 1.86 Å. At a charge of +1, with one unpaired electron and 61% of the atoms' spin on one Al, three Cu and two O, it has 2 O at 1.82 Å, where Cu had 2 O at 1.86 Å. At a charge of 0, it has 2 O at 1.87 Å, where Cu had 2 O at 1.86 Å.", "No run was made at a negative charge, since the search stops where PBEsol shows no level of the defect's own for more electrons, so such a state isn't ruled out."]}, "run_times": {"this_property": ["Our DFT code, r²SCAN single point (8 atoms, 128 k-points): 7 s on 4 vCPUs (AMD EPYC).", "Our DFT code, HSE06 single point with band energies (8 atoms, 300 k-points, bands at 4 k-points): 55 s on 16 vCPUs (AMD EPYC).", "Our DFT code, r²SCAN single point with band energies (8 atoms, 300 k-points, bands at 4 k-points): 6 s on 4 vCPUs (AMD EPYC).", "Our DFT code, r²SCAN DFPT Γ-point phonons, permittivity and Born charges with their ground state (8 atoms, 300 k-points, further k-points of its own for the field's response): 18 s on 16 vCPUs (AMD EPYC).", "pydefect, finite-size charge corrections, 7 runs: 2 to 3 s each on 4 vCPUs (AMD EPYC), summing to 19 s.", "Its runs, timed or not, include those on the perfect crystal, and the semilocal search for the defect's structures."]}}